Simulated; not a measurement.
{"formula": "InGeS3", "space_group": "C2/m", "property": "Seebeck coefficient against doping and temperature", "of": {"carriers": "electrons"}, "method": {"name": "Boltzmann equation at a constant relaxation time, on r²SCAN's bands with spin–orbit coupling and without rVV10", "program": "The DFT code and BoltzTraP2 26.3.1", "known_error": "In our tests on 18 doped crystals with gaps under 1 eV in r²SCAN, it missed 76 measured coefficients by 24 μV/K in the median, and nine in ten by under 100. Our checks add no k-points between the lines that a note describes, so a value can occasionally be off by several times what they show, above all where many bands cross near an edge, as in a supercell."}, "notes": ["Each mass is that of one parabolic band with as many electrons and the same conductivity or Seebeck coefficient. Those are of the electrons alone, and count the undoped crystal's own among them.", "While one sign of carrier conducts, the coefficient depends on how the relaxation time changes with energy, and not on its length. The second set of values has scattering in proportion to the density of states, which in doped crystals missed measurements by more, nearly always falling short, and sometimes had the wrong sign.", "Doping only moves the Fermi level in the static crystal's bands, which is crude at 10²¹ per cm³. Phonon drag and polarons are left out, and whether the crystal can be so doped or so heated isn't calculated."], "caution": "Some of these results are doubtful; see the notes after them.", "values": {"net_doping_per_cm3": [1e+18, 1e+19, 1e+20, 1e+21], "seebeck_coefficient_microvolt_per_K": {"300 K": [-450, -258, -108, -20], "600 K": [-557, -360, -180, -46], "900 K": [-522, -414, -225, -72]}, "seebeck_coefficient_with_scattering_by_density_of_states_microvolt_per_K": {"300 K": [-385, -194, -53, 3], "600 K": [-487, -292, -124, -9], "900 K": [-516, -354, -174, -23]}, "seebeck_coefficient_by_axis_microvolt_per_K": {"best conducting": {"300 K": [-457, -266, -117, -22], "600 K": [-568, -372, -190, -48], "900 K": [-552, -425, -234, -74]}, "second": {"300 K": [-434, -242, -88, -9], "600 K": [-530, -334, -153, -24], "900 K": [-466, -383, -195, -43]}, "third": {"300 K": [-432, -239, -78, 4], "600 K": [-511, -314, -125, -26], "900 K": [-347, -351, -162, -85]}}, "conductivity_over_relaxation_time_1e18_per_ohm_m_s": {"300 K": [0.081, 0.8, 7.3, 53], "600 K": [0.073, 0.72, 6.8, 52], "900 K": [0.089, 0.66, 6.4, 50]}, "conductivity_over_relaxation_time_by_axis_1e18_per_ohm_m_s": {"best conducting": {"300 K": [0.17, 1.7, 16, 140], "600 K": [0.16, 1.6, 16, 140], "900 K": [0.21, 1.6, 15, 130]}, "second": {"300 K": [0.044, 0.43, 3.3, 14], "600 K": [0.033, 0.33, 2.8, 14], "900 K": [0.036, 0.26, 2.4, 13]}, "third": {"300 K": [0.031, 0.3, 2.2, 2.8], "600 K": [0.022, 0.21, 1.7, 3.2], "900 K": [0.023, 0.15, 1.3, 4.0]}}, "undoped_seebeck_coefficient_microvolt_per_K": {"600 K": -521, "900 K": -385}, "undoped_seebeck_coefficient_with_scattering_by_density_of_states_microvolt_per_K": {"600 K": -770, "900 K": -534}, "undoped_seebeck_coefficient_by_axis_microvolt_per_K": {"best conducting": {"600 K": -612, "900 K": -459}, "second": {"600 K": -240, "900 K": -149}, "third": {"600 K": -378, "900 K": -192}}, "undoped_conductivity_over_relaxation_time_1e18_per_ohm_m_s": {"600 K": 0.0014, "900 K": 0.049}, "undoped_conductivity_over_relaxation_time_by_axis_1e18_per_ohm_m_s": {"best conducting": {"600 K": 0.003, "900 K": 0.11}, "second": {"600 K": 0.00071, "900 K": 0.022}, "third": {"600 K": 0.0005, "900 K": 0.015}}, "undoped_carriers_of_each_sign_per_cm3": {"600 K": 1.5e+16, "900 K": 5.9e+17}, "fermi_level_above_the_conduction_band_bottom_eV": {"300 K": [-0.07, 0.0, 0.1, 0.4], "600 K": [-0.2, -0.08, 0.07, 0.39], "900 K": [-0.34, -0.17, 0.02, 0.37]}, "conductivity_mass_in_electron_masses": {"300 K": [0.35, 0.35, 0.39, 0.54], "600 K": [0.39, 0.39, 0.41, 0.54], "900 K": [0.43, 0.43, 0.44, 0.56]}, "seebeck_mass_in_electron_masses": {"300 K": [0.71, 0.72, 0.86, 0.67], "600 K": [0.82, 0.82, 0.86, 0.77], "900 K": [0.84, 0.84, 0.85, 0.83]}, "highest_power_factor_over_relaxation_time_1e10_W_per_m_K2_s": {"300 K": 8.7, "600 K": 23, "900 K": 36}, "doping_at_that_power_factor_per_cm3": {"300 K": 1e+20, "600 K": 2e+20, "900 K": 2e+20}, "seebeck_coefficient_at_that_power_factor_microvolt_per_K": {"300 K": -96, "600 K": -143, "900 K": -158}, "with_a_coefficient_of_at_least_100_microvolt_per_K": {"highest_power_factor_over_relaxation_time_1e10_W_per_m_K2_s": {"300 K": 8.7}, "doping_at_that_power_factor_per_cm3": {"300 K": 1e+20}, "seebeck_coefficient_at_that_power_factor_microvolt_per_K": {"300 K": -102}}, "gap_of_these_bands_eV": 0.93}, "structure": {"cell": {"a": 12.357, "b": 3.628, "c": 10.1, "beta": 90.83}, "sites": [["In", "4i", 0.0955, 0, 0.4294], ["Ge", "4i", 0.3999, 0, 0.201], ["S", "4i", 0.1456, 0, 0.9227], ["S", "4i", 0.3097, 0, 0.3903], ["S", "4i", 0.4227, 0, 0.7581]], "relaxed_in": "r²SCAN+rVV10", "starting_structure": "a calculated one from the Alexandria database"}, "ground_state": {"method": "r²SCAN+rVV10", "program": "dft", "energy_above_hull_meV_per_atom": 87, "magnetic_order": "none"}, "notes_on_the_results": {"notes": ["The undoped crystal's own electrons and holes change the coefficient by 10 μV/K or more up to 10¹⁸ per cm³ at 900 K, and the second set's often at heavier doping and lower temperature too. Those values hang on the gap, and on giving electrons and holes the same relaxation time. r²SCAN usually makes a gap too narrow. HSE06 gives these bands a gap of 1.41 eV.", "The bands have a gap of 0.93 eV, against a gap of 0.93 eV without spin–orbit coupling.", "Within 0.3 eV of their bottom, the conduction bands have minima at a point near k = (0.52, 0, −0.19) (2 valleys). Here k is in the reciprocal axes of the conventional cell. Valleys with a barrier of under 15 meV between them count as one. Where two bands cross, the interpolation can make the crossing look like a valley.", "The sums count the calculated bands' states within 1.2 eV of the band edges, with BoltzTraP2's limit on the Fermi function's argument (fd._FD_XMAX) set to 60. For the second set, our script finds the mean squared velocity at each energy in bins of 0.005 meV, on up to eight randomly shifted k-meshes.", "BoltzTraP2 interpolated the bands from 1,637 k-points that symmetry leaves distinct, and misses further points near the edges by about 1 meV. The crystal's lattice planes lie up to 10.1 Å apart, so each k-point near a band edge was put on a line of 16 across the zone, at right angles to those planes. As a check, the sums were repeated with lines of half as many, and with a Fourier series that is smoother from one line to the next, each time with other random shifts. That changes the given tables of Seebeck coefficients and conductivities by 2% or less, with a coefficient's size taken as at least 86 μV/K and at most 500.", "The undoped values hang on the gap, and the coefficient above all on the assumption that electrons and holes have the same relaxation time. At 600 K they hold only for a perfect crystal, since a real one's defects can outnumber so few carriers. At 300 K so few carriers cross the gap that they aren't given.", "The values without an axis are for grains of all orientations side by side. In so low a symmetry the axes are the conductivity's principal ones, which are found anew at each doping and temperature. It can conduct under 5% as well along the third as it does at best, so the coefficient there is of little use, and a few carriers of the other sign can set it.", "The highest power factor is sought among the dopings of 10¹⁷ to 10²¹ per cm³ that give the coefficient the carriers' own sign, and leave the Fermi level within 0.5 eV of the gap. At 300 K its coefficient is under 100 μV/K in size, so the carriers' own conduction of heat would leave a poor thermoelectric.", "The remaining notes are on the crystal's structure and ground state.", "The crystal lies 87 meV per atom above another structure of this formula, one from our own calculations in space group R-3.", "At its size, the gap in r²SCAN+rVV10 is typically 20 to 40% too narrow, by our tests, and can be under half the real one."]}, "run_times": {"this_property": ["r²SCAN single point, 2 runs (10 atoms): 7 s (60 k-points) and 12 s (160 k-points) on 4 vCPUs (AMD EPYC).", "r²SCAN single point with band energies (10 atoms, 60 k-points, bands at 106 k-points): 8 s on 16 vCPUs (AMD EPYC).", "r²SCAN single point with band energies, 2 runs (10 atoms, 60 k-points): 12 s (bands at 22 k-points) and 14 s (bands at 26 k-points) on 4 vCPUs (AMD EPYC).", "r²SCAN+SOC single point with band energies, 3 runs (10 atoms, 60 k-points): from 17 s (bands at 50 k-points) to 87 s (bands at 262 k-points) on 16 vCPUs, summing to 2.0 min.", "r²SCAN+SOC single point with band energies, 5 runs (10 atoms, 60 k-points): from 76 s to 4.1 min (both of those: bands at 242 k-points) on 16 vCPUs (Intel Xeon), summing to 11 min.", "BoltzTraP2, band interpolation and Boltzmann transport, 3 runs (10 atoms, 7 bands): from 14 s (824 irreducible k-points) to 31 s (1,637 irreducible k-points) on 4 vCPUs (AMD EPYC), summing to 72 s.", "BoltzTraP2, band interpolation and search for valleys (10 atoms, 7 bands, 431 irreducible k-points): 4 s on 4 vCPUs (AMD EPYC).", "Together these used 3.6 vCPU-hours."]}}